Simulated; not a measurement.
{"formula": "MgAlF5", "space_group": "Immm", "property": "surface energy and band edges", "of": {"face": "(1 1 0)", "termination": "half a plane of F, with F at 0.62 Å and MgAlF2 at 1.52 Å beneath it as cut"}, "method": {"name": "r²SCAN on a slab, with HSE06 for the band edges that are marked so", "program": "dft", "known_error": "In our tests on ten faces, ionisation energies were on average 0.4 eV off in HSE06 and 0.8 in r²SCAN, and up to 1.1 and 1.7 too low (MgO), and seven faces' affinities 0.3 and 0.4 eV off on average, and up to 0.9 and 1.2; the surface energy is untested."}, "notes": ["The band edges are the crystal's own, and leave out the face's states in the gap.", "The cut leaves half of one plane on each side, and a face that ends in a whole plane can have very different values.", "The cut breaks 7.7 Mg–F (2.15 Å) and 3.9 Al–F (1.76 Å) bonds per nm², for the two new faces together.", "The slab is bare and stoichiometric. A learned potential (PET-OMat) chose its cut and starting positions, from which r²SCAN relaxed it, with its middle held. A reconstruction may have been missed.", "The remaining notes are on the crystal's structure and ground state.", "The gap of a halide in r²SCAN is typically 25 to 35% too narrow, by our tests."], "caution": "Some of these results are doubtful; see the notes after them.", "structure": {"cell": {"a": 3.515, "b": 6.126, "c": 7.347}, "sites": [["Mg", "2a", 0, 0, 0], ["Al", "2c", 0.5, 0.5, 0], ["F", "2d", 0.5, 0, 0.5], ["F", "4h", 0, 0.2979, 0.5], ["F", "4i", 0, 0, 0.2575]], "relaxed_in": "r²SCAN", "starting_structure": "a calculated one, made by putting other elements into a structure from the Materials Project or the Crystallography Open Database and relaxing it with the learned potential PET-OMat", "slab": {"atoms": 84, "thickness_A": 18.3, "surface_cell": {"a": 5.1, "b": 10.19, "gamma": 87.7}}}, "values": {"surface_energy_J_per_m2": 0.54, "ionisation_energy_eV": 10.12, "electron_affinity_eV": 2.2, "ionisation_energy_hse06_eV": 11.26, "electron_affinity_hse06_eV": 1.91, "gap_at_face_eV": 6.83, "filled_surface_states_above_valence_top_eV": 1.09, "tensile_surface_stress_averaged_over_directions_N_per_m": 2.5, "outer_atoms_move_out_from_slab_middle_A": {"F": -0.33}}, "ground_state": {"method": "r²SCAN", "program": "dft", "energy_above_hull_meV_per_atom": 46, "magnetic_order": "none"}, "notes_on_the_results": {"notes": ["Relaxed in a learned potential, the crystal itself gains a little by distorting, which may have lowered this surface energy by up to 0.02 J/m².", "The gap is wider than any in our tests, so the band edges may be off by more than in those.", "The remaining notes are on the crystal's structure and ground state.", "Another structure of this formula, one built by analogy in space group C2/c, lies 9 meV per atom below the crystal."]}, "run_times": {"this_property": ["The learned potential PET-OMat, first guess at the structure, which DFT may not use (7 atoms): 8 s on 4 vCPUs (AMD EPYC).", "The learned potential PET-OMat, screening and relaxations of candidate slabs, 3 runs (at most 128 atoms): from 1.7 min (1 face) to 10 min (13 faces) on 16 vCPUs (AMD EPYC), summing to 14 min.", "r²SCAN relaxation in a fixed cell, 6 runs (cell with vacuum): from 11 s (28 atoms, 15 k-points, 10 steps) to 42 s (56 atoms, 8 k-points, 7 steps) on 16 vCPUs, summing to 3.1 min.", "r²SCAN single point, 5 runs: from 9 s (7 atoms, 144 k-points) to 43 s (28 atoms, 18 k-points, cell with vacuum) on 4 vCPUs (Intel Xeon), summing to 1.8 min.", "r²SCAN single point, 7 runs (cell with vacuum): from 8 s (56 atoms, 6 k-points) to 24 s (84 atoms, 8 k-points) on 16 vCPUs, summing to 97 s.", "r²SCAN single point with band energies, 3 runs (cell with vacuum): from 41 s to 44 s (both of those: 84 atoms, 8 k-points, bands at 22 k-points) on 16 vCPUs, summing to 2.1 min.", "r²SCAN single point with band energies, 2 runs (7 atoms, bands at 1 k-point): 7 s (81 k-points) and 7 s (108 k-points) on 4 vCPUs (Intel Xeon).", "HSE06 single point with band energies (7 atoms, 81 k-points, bands at 1 k-point): 7 s on 16 vCPUs (Intel Xeon).", "HSE06 single point, 3 runs (cell with vacuum): from 48 s (28 atoms, 8 k-points) to 1.9 min (56 atoms, 6 k-points) on 16 vCPUs, summing to 3.5 min.", "Together these used 6.7 vCPU-hours.", "These runs were for 3 cuts of its faces together."]}}